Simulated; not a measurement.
{"formula": "Sr2ScRhO6", "space_group": "Fm-3m", "property": "magnetic ordering temperature, exchange couplings and magnons", "method": {"name": "r²SCAN linear response, with a classical Monte Carlo", "program": "The DFT code and UppASD 6.0.2"}, "notes": ["These values belong to the calculated collinear order, which may well not be the real one, and another order would have others.", "The spins are turned slightly, with all the electrons free to relax, and the energy is mapped on E = −Σ J e·e over pairs of unit vectors, so a positive J favours parallel spins.", "The Curie–Weiss temperature is much rougher than an ordering temperature, and can have the wrong sign where couplings compete.", "A coupling's neighbours are the number of such pairs that an atom of its first site has, on average.", "The remaining notes are on the crystal's structure and ground state.", "Without a U, r²SCAN can turn an insulating oxide or halide with moments into a metal.", "r²SCAN can give a metal moments that are too large, or that the real one lacks, and can choose the wrong order."], "caution": "Some of these results are doubtful; see the notes after them.", "structure": {"cell": {"a": 7.968}, "sites": [["Sr", "8c", 0.25, 0.25, 0.25], ["Sc", "4a", 0, 0, 0], ["Rh", "4b", 0.5, 0.5, 0.5], ["O", "24e", 0.2571, 0, 0]], "relaxed_in": "r²SCAN", "starting_structure": "a calculated one from the Alexandria database"}, "values": {"curie_temperature_K": 200, "mean_field_temperature_K": 293, "curie_weiss_temperature_K": 293, "model_keeps_the_order": true, "magnon_bandwidth_meV": 134, "spin_wave_stiffness_meV_Å2": 238, "exchange_stiffness_pJ_per_m": 1.5, "mean_spins_with_what_they_induce_μB": {"Rh": 2.0}, "chief_couplings": [{"pair": "Rh–Rh", "distance_Å": 5.63, "neighbours": 12, "J_meV": 8.7}, {"pair": "Rh–Rh", "distance_Å": 7.97, "neighbours": 6, "J_meV": -4.2}, {"pair": "Rh–Rh", "distance_Å": 9.76, "neighbours": 24, "J_meV": -0.17}]}, "ground_state": {"method": "r²SCAN", "program": "dft", "energy_above_hull_meV_per_atom": 0, "magnetic_order": "ferromagnetic"}, "notes_on_the_results": {"notes": ["An oxide or a halide without a gap is often a false metal, whose couplings can be far from the real crystal's.", "In this calculation it is a metal. The moment on O (0.15 μB) counts as induced, and not as a spin. Induced moments are by Hirshfeld's partitioning.", "All of one atom's couplings add up to: Rh +75.6 meV. The model fades them out between 12 and 24 Å, and each sum is of the faded ones, though the chief couplings are given whole.", "In the model this order is stable against every small turn, so no spiral, canting or other order lies lower.", "The magnons are from linear spin-wave theory without anisotropy. The higher magnons would be broadened by the electrons' spin flips.", "The response is on a k-mesh of 729 points, with a smearing of 0.1 eV.", "A metal's distant couplings converge slowly. In our test on 142 metals of up to 16 atoms, by the force theorem, a k-mesh 1.5 times as fine, with the couplings faded out by 36 Å, changed the mean-field temperature by a median 1%. It changed those stiffnesses and magnon speeds that we would give as values by a median 3%, and one in ten by over 14%, and it reversed the order's stability against small turns in 9 of the metals.", "The remaining notes are on the crystal's structure and ground state.", "The Rh ions lie on a symmetry axis and, by a rough count from the net moment, may have their d level partly filled. Uniform strains that split it led to no clearly lower state, but no run started from a Jahn–Teller distortion that alternates from ion to ion. So r²SCAN could have missed a gap that needs such a distortion, or an order of the orbitals or charges.", "The ground state leaves out spin–orbit coupling, which is strong on Rh, and can change or remove the moments, and with them the order and any gap."]}, "run_times": {"this_property": ["r²SCAN single point (10 atoms, 5×5×5 k-mesh, spin-polarised, light settings): 6 s on 4 vCPUs (AMD EPYC).", "r²SCAN single point with exchange couplings (10 atoms, 9×9×9 k-mesh, spin-polarised): 4.8 min on 4 vCPUs (Intel Xeon).", "UppASD, classical Heisenberg Monte Carlo temperature scan with the model's ground state and spin waves (1 spin and 229 couplings per cell, supercells of some thousands of spins): 3.5 min on 2 vCPUs (AMD EPYC).", "Together these used 26 vCPU-minutes."]}}